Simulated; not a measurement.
{"material": "Pt(001) on Ni₂B(101) (CuAl₂ structure)", "family": "metal films on borides", "design": {"metal": "Pt(001)", "substrate": "Ni2B(101)"}, "interface": "Pt(001) on Ni₂B(101) (CuAl₂ structure)", "metal_structure": "fcc", "model": "A clean film on a clean face, at 0 K. It is strained to a common cell with at least six of its atoms to a layer, and never to a smaller one or a multiple of that, even where the two lattices match, so it usually meets the face at many different sites. The work of adhesion is the work to part them, or twice the metal's surface energy if that is less. The contact angle follows from it by the Young–Dupré equation.", "method": "r²SCAN+rVV10 with PAW at 450 eV, in the DFT code. The learned potential PET-MAD searched for the face's reconstruction and the film's placing, and DFT relaxed the lowest that it found, with the ceramic's lower half held and the film's outer layers rigid. There is no dipole correction. Each material's crystal and surface energy, and an insulator's band edges, were calculated once beforehand, and aren't among this design's timed runs.", "check_against_measurements": {"summary": "The work of adhesion was compared with published wetting, mostly read at second hand (Samsonov 1973, Passerone 2006 and 2007, and others). Nearly all is of liquid drops, whose works were divided by 0.78, the median ratio of the liquids' measured tensions to the calculated surface energies. On 18 pairs, changes were 1.21 J/m² off, against 1.36 for predicting none. All 18 were calculated to wet fully, though 13 were measured at over 90°, perhaps on oxidised faces. Each value is then twice the metal's surface energy, whatever the substrate. With one disputed pair, Cu on TiB₂, the method is no better than predicting no change. The height is unchecked. Those pairs are all on TiB₂, ZrB₂ and HfB₂, so the other borides are unchecked, as are films of Sb, Bi and compounds.", "properties": {"work of adhesion": {"bar": "missed, with an error in a change of 1.21 J/m² where at most 0.45 was allowed, and 55% of signs right where 80% were needed", "least_change_taken_as_resolved": "1.3 J/m²"}}}, "work_of_adhesion_J_per_m2": 4.32, "work_to_part_J_per_m2": 4.32, "work_to_part_before_sides_relax_J_per_m2": 5.26, "work_to_part_by_PET_MAD_J_per_m2": 3.47, "given_back_as_sides_relax_J_per_m2": {"film": 0.45, "ceramic": 0.49}, "contact_angle_degrees": 43, "metal_surface_energy_J_per_m2": 2.5, "ceramic_surface_energy_mean_of_both_faces_J_per_m2": 2.85, "first_layer_above_highest_ceramic_atom_angstrom": 1.15, "first_layer_to_nearest_ceramic_atom": {"Pt–Ni": {"least_angstrom": 2.35, "mean_angstrom": 2.49, "film_atoms": 10, "film_atoms_near_the_least": 10, "near_means_within_angstrom": 0.35}, "Pt–B": {"least_angstrom": 2.05, "mean_angstrom": 2.38, "film_atoms": 10, "film_atoms_near_the_least": 7, "near_means_within_angstrom": 0.35}}, "in_the_top_angstrom_of_a_cell_of_the_bare_face": "2 Ni and 1 B", "area_angstrom2": 79.5, "film_principal_strains": [0.0377, -0.0053], "angle_as_laid_between_film_shortest_in_plane_bond_and_face_shortest_repeat_degrees": 16.4, "k_mesh": [3, 3, 1], "crystals": ["Ni₂B is indexed in I4/mcm, with a = 4.919 Å, c = 4.199 Å, as DFT relaxed it. It started from the Crystallography Open Database's entry 1511265, which PET-MAD relaxed first."], "structure_relaxed_by_PET_MAD": {"cell_angstrom": [[1.893, 7.831, 0.0], [-9.211, 3.915, 0.0], [0.0, 0.0, 27.172]], "elements": ["Ni", "Ni", "Ni", "Ni", "Ni", "B", "B", "B", "B", "B", "Ni", "Ni", "Ni", "Ni", "Ni", "Ni", "Ni", "Ni", "Ni", "Ni", "B", "B", "B", "B", "B", "Ni", "Ni", "Ni", "Ni", "Ni", "Ni", "Ni", "Ni", "Ni", "Ni", "B", "B", "B", "B", "B", "Ni", "Ni", "Ni", "Ni", "Ni", "Ni", "Ni", "Ni", "Ni", "Ni", "B", "B", "B", "B", "B", "Ni", "Ni", "Ni", "Ni", "Ni", "Ni", "Ni", "Ni", "Ni", "Ni", "B", "B", "B", "B", "B", "Ni", "Ni", "Ni", "Ni", "Ni", "Ni", "Ni", "Ni", "Ni", "Ni", "B", "B", "B", "B", "B", "Ni", "Ni", "Ni", "Ni", "Ni", "Pt", "Pt", "Pt", "Pt", "Pt", "Pt", "Pt", "Pt", "Pt", "Pt", "Pt", "Pt", "Pt", "Pt", "Pt", "Pt", "Pt", "Pt", "Pt", "Pt", "Pt", "Pt", "Pt", "Pt", "Pt", "Pt", "Pt", "Pt", "Pt", "Pt", "Pt", "Pt", "Pt", "Pt", "Pt", "Pt", "Pt", "Pt", "Pt", "Pt"], "positions_angstrom": [[-2.849, 7.312, 5.5], [-5.827, 3.397, 5.5], [-6.912, 7.312, 5.5], [1.214, 7.312, 5.5], [-1.764, 3.397, 5.5], [-4.889, 6.822, 5.764], [-5.974, 10.737, 5.764], [0.259, 2.906, 5.764], [-0.826, 6.822, 5.764], [-3.804, 2.906, 5.764], [-3.89, 4.948, 5.913], [-4.975, 8.863, 5.913], [-7.953, 4.948, 5.913], [0.173, 4.948, 5.913], [-0.912, 8.863, 5.913], [-1.871, 5.538, 6.981], [-2.956, 9.453, 6.981], [-5.934, 5.538, 6.981], [-7.019, 9.453, 6.981], [-0.786, 1.622, 6.981], [-5.967, 7.643, 7.244], [-7.052, 11.558, 7.244], [-0.819, 3.727, 7.244], [-1.904, 7.643, 7.244], [-4.882, 3.727, 7.244], [-3.939, 7.116, 7.56], [-6.917, 3.201, 7.56], [-8.002, 7.116, 7.56], [0.124, 7.116, 7.56], [-2.854, 3.201, 7.56], [-3.942, 5.039, 8.609], [-5.027, 8.955, 8.609], [-8.004, 5.039, 8.609], [0.121, 5.039, 8.609], [-0.964, 8.955, 8.609], [-1.905, 4.539, 8.866], [-2.99, 8.454, 8.866], [-5.968, 4.539, 8.866], [-7.053, 8.454, 8.866], [-0.82, 0.624, 8.866], [-1.963, 6.631, 9.126], [-4.941, 2.716, 9.126], [-6.026, 6.631, 9.126], [-7.111, 10.546, 9.126], [-0.878, 2.716, 9.126], [-4.029, 7.213, 10.228], [-6.996, 3.273, 10.228], [-8.077, 7.193, 10.227], [0.042, 7.21, 10.212], [-2.925, 3.262, 10.2], [-2.988, 5.391, 10.462], [-4.085, 9.274, 10.502], [-7.06, 5.377, 10.469], [1.082, 5.374, 10.476], [-1.916, 1.463, 10.494], [-5.036, 4.878, 10.728], [-6.096, 8.768, 10.745], [0.11, 0.982, 10.742], [-0.952, 4.863, 10.727], [-2.058, 8.79, 10.738], [-2.059, 6.708, 11.799], [-5.037, 2.777, 11.786], [-6.13, 6.7, 11.862], [-7.164, 10.624, 11.803], [-0.972, 2.801, 11.852], [-4.094, 6.191, 12.072], [-5.168, 10.074, 12.114], [-8.2, 6.217, 12.182], [0.005, 6.204, 11.999], [-3.05, 2.281, 12.199], [-3.025, 4.383, 12.278], [-4.124, 8.244, 12.444], [-7.202, 4.416, 12.33], [1.079, 4.379, 12.367], [-0.146, 8.361, 12.328], [-5.136, 4.894, 13.337], [-6.168, 8.913, 13.549], [-0.03, 1.065, 13.565], [-0.994, 5.057, 13.332], [-2.172, 8.96, 13.67], [-5.213, 6.986, 13.782], [-6.341, 10.991, 13.725], [-0.029, 3.239, 13.679], [-1.221, 6.765, 14.567], [-4.093, 3.162, 13.57], [-3.198, 6.276, 13.875], [-4.284, 10.568, 13.852], [-7.23, 6.452, 13.99], [0.798, 6.639, 13.781], [-2.071, 2.803, 13.987], [-4.849, 15.903, 15.915], [-5.762, 11.945, 15.513], [-8.164, 10.256, 16.13], [-7.302, 14.368, 15.685], [-9.507, 12.456, 15.424], [-11.972, 11.321, 15.971], [-8.83, 16.69, 15.766], [-11.301, 15.081, 15.622], [-4.39, 9.486, 15.959], [-3.281, 13.737, 15.657], [-4.804, 7.573, 17.842], [-3.872, 11.596, 17.686], [-6.222, 10.014, 17.85], [-5.338, 13.834, 17.698], [-7.717, 12.392, 17.717], [-10.143, 10.761, 17.859], [-6.867, 16.112, 17.808], [-9.253, 14.633, 17.641], [-11.554, 13.199, 17.787], [-10.707, 16.957, 17.75], [-4.857, 15.834, 19.709], [-5.803, 11.918, 19.709], [-8.213, 10.352, 19.709], [-7.267, 14.268, 19.709], [-9.677, 12.701, 19.709], [-12.087, 11.135, 19.709], [-8.731, 16.617, 19.709], [-11.141, 15.051, 19.709], [-4.34, 9.569, 19.709], [-3.394, 13.484, 19.709], [-4.813, 7.612, 21.672], [-3.867, 11.527, 21.672], [-6.276, 9.961, 21.672], [-5.33, 13.876, 21.672], [-7.74, 12.31, 21.672], [-10.15, 10.744, 21.672], [-6.794, 16.225, 21.672], [-9.204, 14.659, 21.672], [-11.614, 13.093, 21.672], [-10.667, 17.008, 21.672]]}, "structure_relaxed_by_DFT": {"cell_angstrom": [[1.893, 7.831, 0.0], [-9.211, 3.915, 0.0], [0.0, 0.0, 27.172]], "elements": ["Ni", "Ni", "Ni", "Ni", "Ni", "B", "B", "B", "B", "B", "Ni", "Ni", "Ni", "Ni", "Ni", "Ni", "Ni", "Ni", "Ni", "Ni", "B", "B", "B", "B", "B", "Ni", "Ni", "Ni", "Ni", "Ni", "Ni", "Ni", "Ni", "Ni", "Ni", "B", "B", "B", "B", "B", "Ni", "Ni", "Ni", "Ni", "Ni", "Ni", "Ni", "Ni", "Ni", "Ni", "B", "B", "B", "B", "B", "Ni", "Ni", "Ni", "Ni", "Ni", "Ni", "Ni", "Ni", "Ni", "Ni", "B", "B", "B", "B", "B", "Ni", "Ni", "Ni", "Ni", "Ni", "Ni", "Ni", "Ni", "Ni", "Ni", "B", "B", "B", "B", "B", "Ni", "Ni", "Ni", "Ni", "Ni", "Pt", "Pt", "Pt", "Pt", "Pt", "Pt", "Pt", "Pt", "Pt", "Pt", "Pt", "Pt", "Pt", "Pt", "Pt", "Pt", "Pt", "Pt", "Pt", "Pt", "Pt", "Pt", "Pt", "Pt", "Pt", "Pt", "Pt", "Pt", "Pt", "Pt", "Pt", "Pt", "Pt", "Pt", "Pt", "Pt", "Pt", "Pt", "Pt", "Pt"], "positions_angstrom": [[-2.849, 7.312, 5.5], [-5.827, 3.397, 5.5], [-6.912, 7.312, 5.5], [1.214, 7.312, 5.5], [-1.764, 3.397, 5.5], [-4.889, 6.822, 5.764], [-5.974, 10.737, 5.764], [0.259, 2.906, 5.764], [-0.826, 6.822, 5.764], [-3.804, 2.906, 5.764], [-3.89, 4.948, 5.913], [-4.975, 8.863, 5.913], [-7.953, 4.948, 5.913], [0.173, 4.948, 5.913], [-0.912, 8.863, 5.913], [-1.871, 5.538, 6.981], [-2.956, 9.453, 6.981], [-5.934, 5.538, 6.981], [-7.019, 9.453, 6.981], [-0.786, 1.622, 6.981], [-5.967, 7.643, 7.244], [-7.052, 11.558, 7.244], [-0.819, 3.727, 7.244], [-1.904, 7.643, 7.244], [-4.882, 3.727, 7.244], [-3.939, 7.116, 7.56], [-6.917, 3.201, 7.56], [-8.002, 7.116, 7.56], [0.124, 7.116, 7.56], [-2.854, 3.201, 7.56], [-3.942, 5.039, 8.609], [-5.027, 8.955, 8.609], [-8.004, 5.039, 8.609], [0.121, 5.039, 8.609], [-0.964, 8.955, 8.609], [-1.905, 4.539, 8.866], [-2.99, 8.454, 8.866], [-5.968, 4.539, 8.866], [-7.053, 8.454, 8.866], [-0.82, 0.624, 8.866], [-1.963, 6.631, 9.126], [-4.941, 2.716, 9.126], [-6.026, 6.631, 9.126], [-7.111, 10.546, 9.126], [-0.878, 2.716, 9.126], [-4.033, 7.2, 10.215], [-6.996, 3.267, 10.214], [-8.084, 7.191, 10.211], [0.037, 7.212, 10.204], [-2.932, 3.253, 10.185], [-2.986, 5.384, 10.439], [-4.072, 9.259, 10.464], [-7.065, 5.379, 10.458], [1.088, 5.366, 10.448], [-1.92, 1.462, 10.49], [-5.036, 4.865, 10.718], [-6.081, 8.763, 10.742], [0.111, 0.968, 10.729], [-0.945, 4.862, 10.717], [-2.051, 8.769, 10.734], [-2.047, 6.696, 11.788], [-5.034, 2.762, 11.751], [-6.109, 6.705, 11.826], [-7.154, 10.62, 11.763], [-0.956, 2.804, 11.81], [-4.077, 6.182, 12.04], [-5.166, 10.083, 12.094], [-8.163, 6.213, 12.11], [0.033, 6.196, 11.962], [-3.017, 2.278, 12.123], [-3.0, 4.375, 12.24], [-4.092, 8.237, 12.412], [-7.172, 4.414, 12.303], [1.112, 4.374, 12.34], [-0.134, 8.352, 12.322], [-5.102, 4.874, 13.286], [-6.14, 8.892, 13.515], [-0.008, 1.072, 13.489], [-0.963, 5.04, 13.283], [-2.159, 8.968, 13.614], [-5.167, 6.946, 13.692], [-6.303, 10.978, 13.609], [0.013, 3.2, 13.594], [-1.176, 6.73, 14.532], [-4.05, 3.139, 13.494], [-3.161, 6.216, 13.844], [-4.254, 10.567, 13.83], [-7.193, 6.426, 13.945], [0.83, 6.635, 13.735], [-2.042, 2.807, 13.941], [-4.841, 15.885, 15.826], [-5.836, 11.865, 15.442], [-8.194, 10.193, 16.061], [-7.286, 14.361, 15.594], [-9.467, 12.422, 15.317], [-11.96, 11.336, 15.869], [-8.84, 16.687, 15.684], [-11.308, 15.067, 15.533], [-4.394, 9.46, 15.899], [-3.28, 13.723, 15.574], [-4.805, 7.549, 17.737], [-3.888, 11.594, 17.59], [-6.235, 10.008, 17.746], [-5.342, 13.807, 17.581], [-7.72, 12.376, 17.605], [-10.156, 10.755, 17.76], [-6.879, 16.083, 17.712], [-9.267, 14.6, 17.508], [-11.563, 13.198, 17.688], [-10.712, 16.932, 17.638], [-4.865, 15.82, 19.569], [-5.811, 11.904, 19.569], [-8.221, 10.338, 19.569], [-7.275, 14.254, 19.569], [-9.685, 12.688, 19.569], [-12.095, 11.121, 19.569], [-8.738, 16.603, 19.569], [-11.148, 15.037, 19.569], [-4.348, 9.555, 19.569], [-3.401, 13.471, 19.569], [-4.821, 7.598, 21.532], [-3.874, 11.513, 21.532], [-6.284, 9.947, 21.532], [-5.338, 13.862, 21.532], [-7.748, 12.296, 21.532], [-10.158, 10.73, 21.532], [-6.802, 16.211, 21.532], [-9.212, 14.645, 21.532], [-11.621, 13.079, 21.532], [-10.675, 16.994, 21.532]]}, "notes_on_the_results": {"warnings": ["The ceramic's top, from which the height is taken, is at its highest B, and 0.69 Å above the bare face's. Of the atoms in its outer 1 Å, 2 of 5 B have risen by 0.12 to 0.96 Å, 3 of 10 Ni have risen by 0.10 to 0.19 Å and 3 of 10 Ni have sunk by 0.10 to 0.14 Å. The rest have kept their heights within 0.1 Å."]}, "run_times": ["search of a film's placings with PET-MAD (130 atoms): 142 s on 16 vCPUs (AMD EPYC).", "r²SCAN+rVV10 relaxation of a slab, 5 runs (40 to 130 atoms): 35 to 675 s each on 16 vCPUs (AMD EPYC)."]}